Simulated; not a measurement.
{"formula": "PtN2", "space_group": "Pa-3", "property": "point defect", "of": {"defect": "C on N's site"}, "method": {"name": "HSE06 supercell at one k-point, with the atoms held where r²SCAN left them after a search in PBEsol, and corrected for its size", "program": "VASP 6.6.1, with our DFT code for the band gap and the permittivities, our DFT code for the step to the valence-band top, and pydefect 0.10.1 for the correction", "known_error": "Only two deep acceptors' levels were checked, which were 0.06 and 0.13 eV deeper than measured. Any check of this hybrid's levels against measurement, here or in the notes, used r²SCAN's step from the supercell's highest filled level to the valence-band top. None was repeated with the hybrid's own step, which is used here. That step is calculated in our DFT code, and is taken to be the same in VASP."}, "notes": ["Charges from +1 to −1 were calculated, in a supercell of 96 atoms whose images lie 9.6 Å apart. There, at one mean-value k-point, away from Γ, VASP relaxed eight defect structures with PBEsol, and then, with r²SCAN, the best at each charge that the defect held. A relaxation stops, often at its first step in the second functional, once it is predicted to gain under 4 meV more in the first or 8 meV in the second, and that gain is counted. One that runs out of steps may have up to 50 meV left. The size correction (after Kumagai and Oba) uses a static permittivity of 19.2.", "Only the nearest neighbours are listed, so longer bonds may be left out.", "In such a compound of Pt, HSE06's gap may be too wide as well as too narrow, and the levels' depths err with it.", "The remaining notes are on the crystal's structure and ground state.", "The gap in r²SCAN is typically 20 to 30% too narrow, by our tests."], "caution": "Some of these results are doubtful; see the notes after them.", "values": {"host_band_gap_eV": 2.45, "stable_charges": [0, -1], "transition_levels": [{"charges": "0/-1", "above_valence_band_eV": null, "below_conduction_band_eV": null}]}, "structure": {"cell": {"a": 4.82}, "sites": [["Pt", "4a", 0, 0, 0], ["N", "8c", 0.4151, 0.4151, 0.4151]], "relaxed_in": "r²SCAN", "starting_structure": "a calculated one from the Open Quantum Materials Database"}, "ground_state": {"method": "r²SCAN", "program": "our DFT code", "energy_above_hull_meV_per_atom": 359, "magnetic_order": "none"}, "notes_on_the_results": {"notes": ["VASP then ran HSE06 on two of the defect's structures and on the perfect cell, with the atoms held. Those are the states that were stable in r²SCAN or might become so, and the hybrid hasn't tested any other charge. The valence-band top is the perfect cell's highest level, moved by HSE06's own step from its k-point to the true top, and the gap of 2.4 eV is HSE06's by our DFT code. These values leave out spin–orbit coupling, which narrows the ground state's gap by 0.02 eV. The step from the perfect cell's highest filled level to the valence-band top is 0.53 eV, by two HSE06 runs in our DFT code on r²SCAN's structures: the perfect supercell at its one k-point, and the crystal's own cell on a k-mesh. Having only one k-point shifts that level, usually downwards through the exact exchange, and counting the step from it cancels that error.", "A carrier is widely spread in the hybrid. In so small a cell its exchange with itself and the size correction then make its level too deep, so that isn't settled. In our tests such acceptors came out 0.15 to 0.35 eV deeper than measured.", "As the Fermi level rises through the gap, the defect's charge goes from 0 to −1. (0/−1) isn't settled, and came out 0.14 eV above the valence-band top and 2.31 eV below the conduction-band bottom. No positive state was found to be stable in the gap.", "Counting from the valence-band top, the study from r²SCAN's energies, in the same gap, has (0/−1) shallow, about 0.015 eV from the valence-band top by a hydrogen-like model.", "At a charge of −1, it has 1 N at 1.42 Å, where N had 1 N at 1.42 Å. At a charge of 0, with one unpaired electron and 49% of the atoms' spin on two N, one C and one Pt, it has 1 N at 1.39 Å, where N had 1 N at 1.42 Å.", "At a charge of 0 a carrier has a wide orbital, which in so small a cell gains up to 0.15 eV too much by exchange with itself, so it may be bound that much less.", "The remaining notes are on the crystal's structure and ground state.", "Learned potentials relaxed some other structures of this formula and put them higher, and DFT didn't calculate them, so one may still be lower."]}, "run_times": {"this_property": ["Our DFT code, r²SCAN single point (12 atoms, 5×5×5 k-mesh): 3 s on 4 vCPUs (AMD EPYC 9R45).", "Our DFT code, HSE06 single point with band energies (12 atoms, 5×5×5 k-mesh, bands at 2 k-points): 32 s on 16 vCPUs (AMD EPYC).", "Our DFT code, r²SCAN single point with band energies (12 atoms, 250 k-points, bands at 4 k-points): 4 s on 4 vCPUs (AMD EPYC 9R45).", "Our DFT code, r²SCAN DFPT Γ-point phonons, permittivity and Born charges with their ground state (12 atoms, 128 k-points, 432-point k-mesh for the density and further k-points of its own for the field's response): 42 s on 4 vCPUs (AMD EPYC 9R45).", "pydefect, finite-size charge corrections, 9 runs: 2 to 4 s each on 4 vCPUs, summing to 24 s.", "Our DFT code, HSE06 single point of the perfect supercell for the step to the valence-band top (96 atoms, 1 k-point): 55 s on 16 vCPUs (Intel Xeon).", "Our DFT code, HSE06 single point with band edges for the step to the valence-band top (12 atoms, 125 k-points): 67 s on 16 vCPUs (Intel Xeon).", "Its runs, timed or not, include those on the perfect crystal, and the semilocal search for the defect's structures."]}}